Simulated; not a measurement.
{"formula": "As2Se3", "space_group": "P-3m1", "property": "spin–orbit splittings at the band edges", "method": {"name": "r²SCAN with spin–orbit coupling", "program": "dft", "known_error": "In our tests on 11 semiconductors with no atom heavier than tellurium, r²SCAN's split-off energies were typically 5% under the measured ones (in Carrier and Wei, arXiv:cond-mat/0403409), while its gaps are usually too narrow, and its spin splittings have had only one test against measurement (Sakano et al., arXiv:1205.3005)."}, "notes": ["The bands, and so the gap, were made self-consistent with spin–orbit coupling, with no atom moved.", "The crystal has an inversion, which with time reversal keeps every level twofold, so no band's spins are split."], "caution": "The crystal's structure or ground state is in some doubt; see the notes after the results.", "values": {"r²SCAN_gap_without_the_coupling_eV": 0.67, "r²SCAN_gap_with_the_coupling_eV": 0.6, "valence_top_at": "Γ", "conduction_bottom_at": "Γ", "valence_spin_splitting_meV": 0, "valence_spin_splitting_coefficient_α_eV_Å": 0, "conduction_spin_splitting_meV": 0, "conduction_spin_splitting_coefficient_α_eV_Å": 0}, "measured": ["Measured on As2Se3 (amorphous): optical gap 1.8 eV (approximate).", "Measured on As2Se3 (amorphous): optical gap 1.76 eV (Tauc plot).", "Measured on As2Se3 (amorphous): optical gap 1.76 eV (298 K, Tauc gap)."], "structure": {"cell": {"a": 3.764, "c": 9.514}, "sites": [["As", "2d", "1/3", "2/3", 0.1845], ["Se", "1a", 0, 0, 0], ["Se", "2d", "1/3", "2/3", 0.6623]], "relaxed_in": "r²SCAN+rVV10", "starting_structure": "a calculated one from the Alexandria database"}, "ground_state": {"method": "r²SCAN+rVV10", "program": "dft", "energy_above_hull_meV_per_atom": 39, "magnetic_order": "none"}, "notes_on_the_results": {"notes": ["Without the coupling, neither edge is a threefold level that lies clear of the other bands, so no split-off energy is given.", "The remaining notes are on the crystal's structure and ground state.", "The crystal lies 39 meV per atom above another structure of this formula, a measured one (COD 9011471) in space group P2_1/c.", "At its size, the gap in r²SCAN+rVV10 is typically 20 to 40% too narrow, by our tests, and can be under half the real one."]}, "run_times": {"this_property": ["r²SCAN single point, 2 runs (5 atoms): 4 s (400 k-points) and 6 s (72 k-points) on 4 vCPUs.", "r²SCAN single point with band energies, 4 runs (5 atoms, 243 k-points): from 4 s (bands at 15 k-points) to 7 s (bands at 139 k-points) on 4 vCPUs (AMD EPYC), summing to 21 s.", "r²SCAN+SOC single point with band energies (5 atoms, 144 k-points, with a search for the band edges over many further k-points): 6 s on 16 vCPUs (AMD EPYC).", "Together these used 3.7 vCPU-minutes."]}}